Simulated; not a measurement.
{"formula": "VO2", "space_group": "P4_2/mnm", "property": "electric field gradients and quadrupole couplings", "method": {"name": "r²SCAN+U (U = 1 eV on V)", "program": "dft", "known_error": "In our tests on 74 crystals, none a known magnet or with a U, 83 quadrupole couplings lay typically 10% from the measured ones, but small ones can be far off, and in four salts with nearly degenerate d orbitals Fe's Mössbauer splittings were mostly 1.6 to 3 times too large."}, "notes": ["The gradients are for atoms at rest. Vzz is the tensor's principal value of largest size. A coupling is the size of eQVzz/h, for the isotope's tabulated quadrupole moment Q (Stone, IAEA, INDC(NDS)-0833, 2021).", "The gradients are those of the magnetic state, whose order, uneven filling of the orbitals or slight distortion can give a site a gradient or an asymmetry that the structure's symmetry forbids. Where it makes a site's atoms differ, the largest is given. An NQR line leaves out the hyperfine field of that order, which would split it.", "The remaining notes are on the crystal's structure and ground state.", "A measured crystal that otherwise matches it is reported with a distortion to a lower symmetry, which the calculated one lacks.", "r²SCAN+U can choose the wrong magnetic order, or give one to a crystal that really has none.", "A U can give moments to a compound with one d electron that really has none, as it does the metal SrVO₃, and VO₂, whose ions really pair."], "caution": "The crystal's structure or ground state is in some doubt; see the notes after the results.", "structure": {"cell": {"a": 4.448, "c": 2.997}, "sites": [["V", "2a", 0, 0, 0], ["O", "4f", 0.2985, 0.2985, 0]], "relaxed_in": "r²SCAN+U (U = 1 eV on V)", "starting_structure": "a calculated one from the Alexandria database"}, "values": {"sites": {"V": {"Vzz_1e21_V_per_m2": 4.35, "asymmetry": 0.32, "Vzz_axis": "at right angles to c (towards a neighbouring O)", "isotope": "51V", "quadrupole_coupling_size_MHz": 5.47, "highest_NQR_line_MHz": 1.16}, "O": {"Vzz_1e21_V_per_m2": -2.62, "asymmetry": 0.22, "isotope": "17O", "quadrupole_coupling_size_MHz": 1.62, "highest_NQR_line_MHz": 0.481}}}, "ground_state": {"method": "r²SCAN+U", "program": "dft", "energy_above_hull_meV_per_atom": 9, "magnetic_order": "ferromagnetic", "kind_of_order_is_decided_in_this_method": false}, "notes_on_the_results": {"notes": ["By Löwdin's projections, V's d orbitals hold 3.12 electrons, and dxy + dx²−y² − (dxz + dyz)/2 − dz² is +0.54, with z along the axis of Vzz. These counts move charge from anions to cations, so they compare only between sites with like neighbours, and to about 0.03 electron. A positive imbalance makes Vzz more positive, but uneven p orbitals, which aren't counted, often outweigh it.", "The remaining notes are on the crystal's structure and ground state.", "The crystal's relaxation began in space group Imma with 12 atoms in the primitive cell, and ended within 0.03 Å of the higher symmetry of space group P4_2/mnm.", "The crystal lies 9 meV per atom above another structure of this formula, one from our own calculations in space group P2_1/c.", "The magnetic order is undecided, since the lowest states are too close to rank with confidence.", "The gap depends on the order: in r²SCAN+U and on the same k-points, another state, with opposed spins and no net moment, has a gap that is 0.41 eV wider.", "A distortion to a lower symmetry strains the crystal by up to 0.3% and shifts atoms by up to 0.08 Å, which is averaged out in the structure that is given.", "The electrons with a U may settle in several states, and this is the lowest that a search found in this cell."]}, "run_times": {"this_property": ["r²SCAN+U single point with electric field gradients (48 atoms, 90 k-points, spin-polarised): 2.0 min on 16 vCPUs (AMD EPYC).", "r²SCAN+U single point (48 atoms, 90 k-points, spin-polarised): 2.3 min on 16 vCPUs (AMD EPYC).", "Together these used 70 vCPU-minutes."]}}